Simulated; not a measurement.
{"series": "Loss of X from RuX3 as a radical, in the gas", "what_changes": "the ligand X", "about": "These values are gathered from the members' own records, and the series may have further members that aren't given here. A pair of members is compared in the methods that have both. The methods disagree on it if two put it in opposite orders, each by more than any stated margin, and it's otherwise too close to tell if one is within that margin. Signs are counted likewise. A percentage is null where the mean size is within the margin. Agreement between methods doesn't show that they're right.", "quantities": [{"quantity": "the reaction's enthalpy at 298 K, in kJ/mol", "methods_and_checks": ["Single points, in Gaussian bases, on PBE0-D3(BJ) structures, with shared vibrational and spin–orbit terms. CCSD(T) is in a triple-zeta basis, with MP2's correction to quadruple zeta. A member may never have been made. The check that follows covers only the members that are marked as within it. On 30 measured transition metals' bond enthalpies (nearly all to F, Cl or methyl, and none of them to Zr or Hf), ωB97M-V is off by a mean of 18 kJ/mol (4.8%), and passes the marks that were set beforehand."], "members": [{"member": "RuF3 (X = F)", "note": "RuF2 has a degenerate ground state, whose spin–orbit lowering (about 12 kJ/mol to first order) is treated only roughly, and may be missed in part or wholly. Every method shares that error.", "ωB97M-V": 313.9, "PBE0-D3(BJ)": 310.9, "r²SCAN-D4": 343.7, "ωB97M(2)": 315.7, "CCSD(T)": 300.2}, {"member": "RuCl3 (X = Cl)", "note": "RuCl2 has a degenerate ground state, whose spin–orbit lowering (about 12 kJ/mol to first order) is treated only roughly, and may be missed in part or wholly. Every method shares that error. The DFT code warned of RuCl3 in CCSD(T) (reference not lowest), so that method's value is less sure.", "ωB97M-V": 228.7, "PBE0-D3(BJ)": 242.4, "r²SCAN-D4": 276.1, "ωB97M(2)": 240.1, "CCSD(T)": 227.9}, {"member": "RuBr3 (X = Br)", "note": "RuBr2 has a degenerate ground state, whose spin–orbit lowering (about 12 kJ/mol to first order) is treated only roughly, and may be missed in part or wholly. Every method shares that error. The DFT code warned of RuBr3 in CCSD(T) (reference not lowest), so that method's value is less sure.", "ωB97M-V": 175.1, "PBE0-D3(BJ)": 201.0, "r²SCAN-D4": 234.4, "ωB97M(2)": 202.5, "CCSD(T)": 193.1}, {"member": "RuI3 (X = I)", "note": "ωB97M-V's reaction energy is 31 kJ/mol below CCSD(T)'s 191 (both electronic), so the main value is unsure. RuI2 has a degenerate ground state, whose spin–orbit lowering (about 12 kJ/mol to first order) is treated only roughly, and may be missed in part or wholly. Every method shares that error. The DFT code warned of RuI3 in CCSD(T) (reference not lowest), so that method's value is less sure.", "ωB97M-V": 132.9, "PBE0-D3(BJ)": 164.8, "r²SCAN-D4": 192.5, "ωB97M(2)": 172.5, "CCSD(T)": 163.7}, {"member": "Ru(OAc)3 (X = OAc, acetato)", "ωB97M-V": 331.1, "PBE0-D3(BJ)": 308.4, "r²SCAN-D4": 321.0, "ωB97M(2)": 345.9}, {"member": "Ru(acac)3 (X = acac, acetylacetonato)", "ωB97M-V": 312.2, "PBE0-D3(BJ)": 303.6, "r²SCAN-D4": 325.0, "ωB97M(2)": 340.5}, {"member": "Ru(tfac)3 (X = tfac, trifluoroacetylacetonato)", "ωB97M-V": 323.7, "PBE0-D3(BJ)": 315.8, "r²SCAN-D4": 342.1, "ωB97M(2)": 352.8}, {"member": "Ru(hfac)3 (X = hfac, hexafluoroacetylacetonato)", "ωB97M-V": 330.4, "PBE0-D3(BJ)": 325.7, "r²SCAN-D4": 356.9, "ωB97M(2)": 359.9}, {"member": "Ru(thd)3 (X = thd, 2,2,6,6-tetramethyl-3,5-heptanedionato)", "ωB97M-V": 347.4, "PBE0-D3(BJ)": 331.1, "r²SCAN-D4": 345.8, "ωB97M(2)": 373.7}, {"member": "Ru(acnac)3 (X = acnac, 4-methylamino-3-penten-2-onato)", "ωB97M-V": 320.9, "PBE0-D3(BJ)": 305.8, "r²SCAN-D4": 334.1, "ωB97M(2)": 354.0}, {"member": "Ru(nacnac)3 (X = nacnac, N,N'-dimethyl-2,4-pentanediiminato)", "note": "In ωB97M-V the triplet of Ru(nacnac)2 is only 11 kJ/mol higher, which is too little to be sure of its spin.", "ωB97M-V": 334.3, "PBE0-D3(BJ)": 303.8, "r²SCAN-D4": 304.4, "ωB97M(2)": 335.0}, {"member": "Ru(Me-amd)3 (X = Me-amd, N,N'-dimethylacetamidinato)", "ωB97M-V": 263.9, "PBE0-D3(BJ)": 268.0, "r²SCAN-D4": 272.9, "ωB97M(2)": 295.1}, {"member": "Ru(iPr-fmd)3 (X = iPr-fmd, N,N'-diisopropylformamidinato)", "ωB97M-V": 279.2, "PBE0-D3(BJ)": 271.2, "r²SCAN-D4": 279.7, "ωB97M(2)": 306.1}, {"member": "Ru(iPr-amd)3 (X = iPr-amd, N,N'-diisopropylacetamidinato)", "ωB97M-V": 306.0, "PBE0-D3(BJ)": 289.8, "r²SCAN-D4": 298.8, "ωB97M(2)": 329.6}, {"member": "Ru(guan)3 (X = guan, N,N'-diisopropyl-2-dimethylamidoguanidinato)", "ωB97M-V": 269.0, "PBE0-D3(BJ)": 243.8, "r²SCAN-D4": 248.2, "ωB97M(2)": 285.2}, {"member": "Ru(triaz)3 (X = triaz, 1,3-diisopropyltriazenido)", "ωB97M-V": 309.6, "PBE0-D3(BJ)": 283.8, "r²SCAN-D4": 303.8, "ωB97M(2)": 339.8}, {"member": "Ru(dmae)3 (X = dmae, 2-dimethylaminoethoxo)", "note": "In ωB97M-V the broken-symmetry singlet (a mixture of spins, with ⟨S²⟩ = 0.57 in ωB97M-V) of Ru(dmae)2 is only 9 kJ/mol higher, which is too little to be sure of its spin.", "ωB97M-V": 272.0, "PBE0-D3(BJ)": 235.9, "r²SCAN-D4": 245.6, "ωB97M(2)": 295.4}, {"member": "Ru(dmap)3 (X = dmap, 1-dimethylamino-2-propoxo)", "note": "In ωB97M-V the broken-symmetry singlet (a mixture of spins, with ⟨S²⟩ = 0.57 in ωB97M-V) of Ru(dmap)2 is only 9 kJ/mol higher, which is too little to be sure of its spin.", "ωB97M-V": 276.4, "PBE0-D3(BJ)": 240.6, "r²SCAN-D4": 250.9, "ωB97M(2)": 300.6}, {"member": "Ru(mmp)3 (X = mmp, 1-methoxy-2-methyl-2-propoxo)", "ωB97M-V": 300.5, "PBE0-D3(BJ)": 268.7, "r²SCAN-D4": 287.7, "ωB97M(2)": 321.5}, {"member": "Ru(dmp)3 (X = dmp, 3-dimethylaminopropyl)", "ωB97M-V": 205.6, "PBE0-D3(BJ)": 195.7, "r²SCAN-D4": 180.8, "ωB97M(2)": 196.7}], "agreement": {"margin": 4.0, "all methods": {"on_each_member's_sign": {"agree": 20, "disagree": 0}, "on_each_pair's_order": {"agree": 149, "disagree": 24, "too_close_to_tell": 17}}, "PBE0-D3(BJ) against ωB97M-V": {"on_each_member's_sign": {"agree": 20, "disagree": 0}, "on_each_pair's_order": {"agree": 161, "disagree": 9, "too_close_to_tell": 20}, "mean_difference": -11.1, "mean_absolute_difference_as_percent_of_the_mean_size": 6.6, "mean_absolute_difference_in_changes_between_members_as_percent_of_their_mean_size": 34.9}, "r²SCAN-D4 against ωB97M-V": {"on_each_member's_sign": {"agree": 20, "disagree": 0}, "on_each_pair's_order": {"agree": 156, "disagree": 17, "too_close_to_tell": 17}, "mean_difference": 5.58, "mean_absolute_difference_as_percent_of_the_mean_size": 7.8, "mean_absolute_difference_in_changes_between_members_as_percent_of_their_mean_size": 52.0}, "ωB97M(2) against ωB97M-V": {"on_each_member's_sign": {"agree": 20, "disagree": 0}, "on_each_pair's_order": {"agree": 169, "disagree": 11, "too_close_to_tell": 10}, "mean_difference": 21.5, "mean_absolute_difference_as_percent_of_the_mean_size": 7.9, "mean_absolute_difference_in_changes_between_members_as_percent_of_their_mean_size": 21.6}, "CCSD(T) against ωB97M-V": {"on_each_member's_sign": {"agree": 4, "disagree": 0}, "on_each_pair's_order": {"agree": 6, "disagree": 0}, "mean_difference": 8.58, "mean_absolute_difference_as_percent_of_the_mean_size": 7.4, "mean_absolute_difference_in_changes_between_members_as_percent_of_their_mean_size": 25.5}}}, {"quantity": "the length of the bond that breaks, in Å", "methods_and_checks": ["Relaxed in PBE0-D3(BJ), in the DFT code. On 33 measured gas-phase bond lengths, PBE0-D3(BJ) is off by a mean of 0.009 Å (0.5%), and passes the marks that were set beforehand."], "members": [{"member": "RuF3 (X = F)", "PBE0-D3(BJ)": 1.857}, {"member": "RuCl3 (X = Cl)", "PBE0-D3(BJ)": 2.204}, {"member": "RuBr3 (X = Br)", "PBE0-D3(BJ)": 2.34}, {"member": "RuI3 (X = I)", "PBE0-D3(BJ)": 2.523}]}]}